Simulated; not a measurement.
{"formula": "Mg2Pd3Sn", "space_group": "R-3m", "property": "relaxed structure and formation energy", "method": {"name": "r²SCAN", "program": "dft", "known_error": "On alloys and other crystals with few anions or none in our tests, it missed measured formation enthalpies by 0.05 eV per atom and volumes by 1.5% on average. Its competing phases and elements may have used any of our builds. Put on one zero, their energies agreed within 0.13 meV per atom in nine of ten, but about one magnetic run in fifty ended in another state."}, "notes": ["A learned potential took the relaxation's first steps, and DFT finished it. No distortion of lower symmetry was looked for, except any that an order of spins or orbitals brings, so the crystal may be unstable against one.", "The values with spin–orbit coupling rest on a further run, with no atom moved. All the others leave it out.", "The hull is built from a list of measured and predicted phases of these elements, in the same method. Most of those were relaxed by a learned potential and then loosely by DFT, which in a few left the potential's cell as it was.", "In our tests the cohesive energies of 22 transition metals missed by 0.4 eV per atom on average, and a compound carries its elements' errors in proportion.", "The states at the Fermi level are averaged over about 0.1 eV.", "The formation energy is relative to hcp Mg, fcc Pd (ferromagnetic in r²SCAN, unlike the real metal; the moments lower that metal by about 10 meV per Pd atom) and grey Sn.", "r²SCAN puts grey tin, the reference for Sn, about 0.1 eV per atom too far below white tin, the metal (against the real difference in Mehl et al., arXiv:2010.07168). So a metal's formation energy can be about 0.1 eV too high for each Sn atom, as our fit to measured intermetallics also finds, with a wide scatter. That changes its energy above the hull only where elemental Sn is a competing phase."], "structure": {"cell": {"a": 5.518, "c": 12.35}, "sites": [["Mg", "6c", 0, 0, 0.3741], ["Pd", "9d", 0.5, 0, 0.5], ["Sn", "3a", 0, 0, 0]], "relaxed_in": "r²SCAN", "before_relaxation": {"source": "a guess, made by putting other elements into a known structure and scaling its cell", "space_group": "R-3m", "cell": {"a": 5.494, "c": 12.389}, "sites": [["Mg", "6c", 0, 0, 0.3737], ["Pd", "9d", 0.5, 0, 0.5], ["Sn", "3a", 0, 0, 0]]}}, "values": {"formation_energy_eV_per_atom": -0.545, "energy_above_hull_meV_per_atom": 150, "cohesive_energy_eV_per_atom": 3.71, "band_gap_eV": 0.0, "states_at_fermi_level_per_eV_per_atom": 0.2, "unenhanced_sommerfeld_coefficient_mJ_per_K2_per_mol_of_atoms": 0.47, "density_g_per_cm3": 7.44, "volume_Å3_per_atom": 18.09, "magnetic_order": "none", "formation_energy_with_spin_orbit_eV_per_atom": -0.542, "band_gap_with_spin_orbit_eV": 0.0, "states_at_fermi_level_with_spin_orbit_per_eV_per_atom": 0.2, "dimensions_of_bonding": 3, "is_polar": false, "nearest_neighbours_Å": {"Pd–Sn": 2.6, "Mg–Pd": 3.02}, "neighbours": {"Mg": "9 Pd (3 at 3.02 and 6 at 3.17 Å), 4 Mg (1 at 3.11 and 3 at 3.34 Å) and 3 Sn at 3.23 Å", "Pd": "2 Sn at 2.60 Å, 4 Pd at 2.76 Å and 6 Mg (2 at 3.02 and 4 at 3.17 Å)", "Sn": "6 Pd at 2.60 Å and 6 Mg at 3.23 Å [distorted icosahedron]"}, "lowest_mixture_of_other_formulas": [{"formula": "Mg3Pd4Sn", "space_group": "I4/mmm", "share_of_atoms": 0.667, "formation_energy_eV_per_atom": -0.695, "structure_is_from": "Alexandria"}, {"formula": "MgPd2Sn", "space_group": "Fm-3m", "share_of_atoms": 0.333, "formation_energy_eV_per_atom": -0.666, "structure_is_from": "the Materials Project"}], "energy_above_that_mixture_meV_per_atom": 140}, "notes_on_the_results": {"notes": ["The crystal lies 150 meV per atom above another structure of this formula, one from Alexandria in space group P-3m1. That structure has a formation energy of −0.695 eV per atom and 16.3 Å³ per atom, and is listed with 6 atoms in its primitive cell. On its own mesh of k-points, that structure's gap is zero in r²SCAN.", "No lower state came from starting with parallel spins.", "It has no gap, as the valence and conduction bands overlap, by at least 0.62 eV.", "With spin–orbit coupling it has no gap, as the valence and conduction bands overlap by at least 0.56 eV. Without it there is none, as they overlap by at least 0.62 eV. The two overlaps come from different k-points, so a change in them needn't all be the coupling's."]}, "run_times": {"relaxation_and_ground_state": ["The learned potential PET-MAD, first guess at the structure, which DFT may not use (6 atoms): 12 s on 4 vCPUs (AMD EPYC).", "r²SCAN single point, 5 runs (6 atoms): from 5 s (80 k-points, spin-polarised) to 28 s (7×7×7 k-mesh, spin-polarised, light settings) on 4 vCPUs, summing to 64 s.", "r²SCAN relaxation (6 atoms, 7×7×7 k-mesh, 4 steps): 9 s on 4 vCPUs (AMD EPYC).", "r²SCAN relaxation (6 atoms, 1,024 k-points, 4 steps): 24 s on 16 vCPUs (Intel Xeon).", "r²SCAN single point with band energies, 3 runs (6 atoms, 484 k-points): from 10 s (bands at 247 k-points) to 28 s (bands at 40 k-points) on 4 vCPUs, summing to 49 s.", "r²SCAN single point with band energies (6 atoms, 484 k-points, bands at 782 k-points): 29 s on 16 vCPUs (Intel Xeon).", "r²SCAN single point with density of states (6 atoms, 243 k-points, 1,944-point k-mesh for the density of states): 10 s on 4 vCPUs (AMD EPYC).", "r²SCAN+SOC single point with density of states (6 atoms, 243 k-points, 1,944-point k-mesh for the density of states): 10 s on 16 vCPUs (AMD EPYC).", "r²SCAN+SOC single point with band energies (6 atoms, 243 k-points, bands at 10 k-points): 17 s on 4 vCPUs (Intel Xeon).", "Together these used 28 vCPU-minutes."]}}